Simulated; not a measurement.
{"formula": "YAu2Zn2", "space_group": "I4/mmm", "property": "electric field gradients and quadrupole couplings", "method": {"name": "r²SCAN", "program": "dft", "known_error": "These runs use's own PAW data, which differ from the ground state's."}, "notes": ["The gradients are for atoms at rest. Vzz is the tensor's principal value of largest size. A coupling is the size of eQVzz/h, for the isotope's tabulated quadrupole moment Q (Stone, IAEA, INDC(NDS)-0833, 2021).", "Spin–orbit coupling is left out, which can move the gradients at and beside Au. In our tests it moved some heavy elements' by next to nothing, and Bi's in Bi₂Se₃ by over half."], "caution": "Some of these results are doubtful; see the notes after them.", "values": {"sites": {"Y": {"Vzz_1e21_V_per_m2": 7.31, "asymmetry": 0.0}, "Au": {"Vzz_1e21_V_per_m2": -21.6, "asymmetry": 0.0, "Vzz_axis": "along c (towards a neighbouring Au)", "isotope": "197Au", "quadrupole_coupling_size_MHz": 286, "highest_NQR_line_MHz": 143}, "Zn": {"Vzz_1e21_V_per_m2": -3.22, "asymmetry": 0.0, "isotope": "67Zn", "quadrupole_coupling_size_MHz": 9.5, "highest_NQR_line_MHz": 2.85}}}, "structure": {"cell": {"a": 3.898, "c": 12.65}, "sites": [["Y", "2a", 0, 0, 0], ["Au", "4e", 0, 0, 0.3908], ["Zn", "4d", 0, 0.5, 0.25]], "relaxed_in": "r²SCAN", "starting_structure": "a calculated one from the Alexandria database"}, "ground_state": {"method": "r²SCAN", "program": "dft", "energy_above_hull_meV_per_atom": 16, "magnetic_order": "none"}, "notes_on_the_results": {"notes": ["By Löwdin's projections in the DFT code, Au's d orbitals hold 9.68 electrons, and dxy + dx²−y² − (dxz + dyz)/2 − dz² is +0.01, with z along the axis of Vzz. These counts move charge from anions to cations, so they compare only between sites with like neighbours, and to about 0.03 electron. A positive imbalance makes Vzz more positive, but uneven p orbitals, which aren't counted, often outweigh it.", "The gradient at Au is less sure than the known error says. Those of linear gold(I) were 11 to 38% too small, and those of square-planar gold(III) up to 1.9 mm/s off, most of all where the measured one is near zero.", "At Y and Zn, a coarser mesh of k-points may change the gradient by up to a quarter, or by 0.04 × 10²¹ V/m² where it is small."]}, "run_times": {"this_property": ["r²SCAN single point with electric field gradients (5 atoms, 3,969 k-points): 49 s on 4 vCPUs (Intel Xeon).", "r²SCAN single point with electric field gradients on a coarser k-mesh as a check (5 atoms, 1,944 k-points): 20 s on 4 vCPUs (Intel Xeon).", "r²SCAN single point (5 atoms, 972 k-points): 11 s on 4 vCPUs (AMD EPYC).", "Together these used 5.3 vCPU-minutes."]}}